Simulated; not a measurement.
{"formula": "SnS2", "space_group": "P-3m1", "property": "relaxed structure and ground state", "method": {"name": "PBE", "program": "VASP 6.6.1", "in_general": "The crystal is relaxed with density functional theory in VASP, a plane-wave PAW code, using PBE, a GGA functional, with spin. DFT starts from a learned potential's guess (PET-MAD or PET-OMat) where that lies near the starting structure, and from the starting structure too where the guess goes far. A few collinear magnetic orders are tried wherever a moment survives, and the relaxation keeps the starting symmetry unless such an order lowers it. All this is at 0 K, for perfectly ordered crystals, without zero-point energy, spin–orbit coupling, a Hubbard U or long-range dispersion forces. VASP gives the energies, forces and stresses, and our own optimiser moves the atoms and the cell, with the stress corrected for the finite cutoff."}, "caution": "Some of these results are doubtful; see the notes after them.", "structure": {"cell": {"a": 3.702, "c": 6.976}, "sites": [["Sn", "1a", 0, 0, 0], ["S", "2d", "1/3", "2/3", 0.2118]], "relaxed_in": "PBE", "starting_structure": "a measured one from the Crystallography Open Database", "before_relaxation": {"space_group": "P-3m1", "cell": {"a": 3.646, "c": 5.893}, "sites": [["Sn", "1a", 0, 0, 0], ["S", "2d", "1/3", "2/3", 0.2473]]}}, "values": {"volume_Å3_per_atom": 27.6, "density_g_per_cm3": 3.67, "formation_energy_eV_per_atom": -0.38, "band_gap_eV": 1.53, "least_direct_gap_eV": 1.8, "magnetic_order": "none"}, "measured": ["Measured at 294 K: a = 3.646 Å and c = 5.893 Å (Dalton transactions, 2016; COD 7038079). The relaxed volume is 22.0% larger. In the measured cell, the relaxed fractional coordinates put every atom within 0.21 Å of its measured place."], "notes_on_the_results": {"notes": ["Relaxed SnS₂: space group P-3m1, 3 atoms in the primitive cell, 27.60 Å³ per atom, 3.67 g/cm³", "Neighbours: Sn has 6 S at 2.60 Å [SnS₆ octahedron]. S has 3 Sn at 2.60 Å. The shortest Sn–Sn distance is 3.70 Å.", "The strongest bonds, judged by their lengths, form layers, and the shortest contact between those is S–S at 4.55 Å.", "Formation energy: −0.380 eV per atom, from grey Sn (space group Fd-3m) and orthorhombic S₈ (space group Fddd).", "Magnetism: no moments survive from a start with parallel spins.", "Band gap (PBE): 1.53 eV, indirect, from a point near k = (0.15, 0, 0.11) to L. The least direct gap is 1.80 eV, at a point near k = (0, 0.49, 0.38). Here k is in the reciprocal axes of the conventional cell."], "on_the_method": {"caveats": ["Its layers, chains or molecules are all but unbound in this functional, so its volume probably depends on where the relaxation stopped."]}}, "run_times": {"this_calculation": ["The learned potential PET-MAD, first guess at the structure, which DFT may not use (3 atoms): 9 s on 4 vCPUs (Intel Xeon).", "VASP, PBE single point (3 atoms, 75 k-points, spin-polarised, light settings): 14 s on 16 vCPUs (AMD EPYC).", "The learned potential PET-OMat, finite-difference Hessian to precondition DFT's relaxation, 3 runs (3 atoms): 6 to 8 s each on 4 vCPUs (AMD EPYC), summing to 21 s.", "VASP, PBE relaxation, 3 runs (3 atoms): from 21 s (75 k-points, 3 steps) to 55 s (75 k-points, 8 steps) on 16 vCPUs (AMD EPYC), summing to 1.7 min.", "VASP, PBE single point with band energies (3 atoms, 144 k-points, bands at 164 k-points): 26 s on 16 vCPUs (AMD EPYC).", "Together these used 40 vCPU-minutes."]}}